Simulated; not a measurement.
{"formula": "Li2HgO2", "space_group": "I4/mmm", "property": "relaxed structure and formation energy", "method": {"name": "r²SCAN", "program": "our DFT code", "known_error": "On oxides and halides in our tests, it missed measured formation enthalpies by 0.07 eV per atom and volumes by 1% on average. Its competing phases and elements may have used any of our builds. Put on one zero, their energies agreed within 0.13 meV per atom in nine of ten, but about one magnetic run in fifty ended in another state."}, "notes": ["A learned potential took the relaxation's first steps, and DFT finished it. No distortion of lower symmetry was looked for, except any that an order of spins or orbitals brings, so the crystal may be unstable against one.", "The values with spin–orbit coupling rest on a further run, with no atom moved. All the others leave it out. In our tests on six compounds, our DFT code and VASP differed by 0.01 eV per atom on average in the coupling's effect on the formation energy.", "The hull is built from a list of measured and predicted phases of these elements, in the same method. Most of those were relaxed by a learned potential and then loosely by DFT, which in a few left the potential's cell as it was.", "The formation energy is relative to bcc Li, solid Hg and O₂ molecules.", "The relaxed crystal is itself among the listed phases, one from the Materials Project.", "The gap in r²SCAN is typically 20 to 30% too narrow, by our tests."], "values": {"formation_energy_eV_per_atom": -1.358, "energy_above_hull_meV_per_atom": 121, "cohesive_energy_eV_per_atom": 3.22, "band_gap_eV": 1.38, "gap_is_direct": false, "least_direct_gap_eV": 1.42, "density_g_per_cm3": 7.09, "volume_Å3_per_atom": 11.55, "magnetic_order": "none", "formation_energy_with_spin_orbit_eV_per_atom": -1.372, "band_gap_with_spin_orbit_eV": 1.34, "least_direct_gap_with_spin_orbit_eV": 1.38, "dimensions_of_bonding": 3, "is_polar": false, "nearest_neighbours_Å": {"Li–O": 1.93, "Hg–O": 1.98}, "neighbours": {"Li": "5 O (1 at 1.93 and 4 at 2.18 Å) [LiO₅ square pyramid]", "Hg": "2 O at 1.98 Å (180° apart)", "O": "5 Li (1 at 1.93 and 4 at 2.18 Å) and 1 Hg at 1.98 Å"}, "shortest_distances_of_other_pairs_Å": {"Li–Li": 2.64, "Hg–Hg": 3.03, "Li–Hg": 3.19}, "lowest_mixture_of_other_formulas": [{"formula": "Li2O", "space_group": "Fm-3m", "share_of_atoms": 0.6, "formation_energy_eV_per_atom": -1.982, "structure_is_from": "the Materials Project"}, {"formula": "HgO", "space_group": "Pnma", "share_of_atoms": 0.4, "formation_energy_eV_per_atom": -0.403, "structure_is_from": "the Materials Project"}], "energy_above_that_mixture_meV_per_atom": -7}, "structure": {"cell": {"a": 3.033, "c": 12.555}, "sites": [["Li", "4e", 0, 0, 0.3116], ["Hg", "2a", 0, 0, 0], ["O", "4e", 0, 0, 0.1579]], "relaxed_in": "r²SCAN", "before_relaxation": {"source": "a calculated one from the Materials Project", "space_group": "I4/mmm", "cell": {"a": 3.025, "c": 12.609}, "sites": [["Li", "4e", 0, 0, 0.3113], ["Hg", "2a", 0, 0, 0], ["O", "4e", 0, 0, 0.1587]]}}, "notes_on_the_results": {"notes": ["Through its 5 O, Li shares edges with 8 Li, and corners with 4 Li (Li–O–Li 160°). That count leaves out Hg.", "The crystal lies 121 meV per atom above another structure of this formula, one from our own calculations in space group I4/mmm too but with its atoms arranged differently. That structure has a formation energy of −1.479 eV per atom and 14.0 Å³ per atom, and is listed with 5 atoms in its primitive cell. On its own mesh of k-points, that structure's gap is 3.1 eV in r²SCAN.", "No moments survive from a start with parallel spins.", "The band gap is indirect, from a point near k = (0.36, 0, 1) to a point near k = (0.53, 0, 0). At their nearest, the two edges' k-points lie 0.24 Å⁻¹ apart. The least direct gap lies at a point near k = (0.47, 0, 1). Here k is in the reciprocal axes of the conventional cell."]}, "run_times": {"relaxation_and_ground_state": ["Our DFT code, r²SCAN single point, 3 runs (5 atoms): from 4 s (100 k-points) to 8 s (675 k-points) on 4 vCPUs (Intel Xeon), summing to 17 s.", "Our DFT code, r²SCAN relaxation (5 atoms, 144 k-points, 6 steps): 9 s on 4 vCPUs (Intel Xeon).", "Our DFT code, r²SCAN single point with band energies, 2 runs (5 atoms, 144 k-points): 8 s (bands at 129 k-points) and 9 s (bands at 22 k-points) on 4 vCPUs (Intel Xeon).", "Our DFT code, r²SCAN+SOC single point with band energies (5 atoms, 100 k-points, bands at 11 k-points): 6 s on 4 vCPUs (Intel Xeon).", "Together these used 3.3 vCPU-minutes."]}}